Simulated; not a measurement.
{"formula": "Pd2Ag2AuIn2", "space_group": "C2/m", "property": "Bader charges", "method": {"name": "r²SCAN, with Bader's analysis of the density", "program": "our DFT code", "known_error": "In our tests on over 100 crystals, our DFT code's and VASP's mean charges of an element differed by 0.01 e in the median, and by about 0.3 e at most, in perchlorates, where our DFT code's match a calculation with all the electrons."}, "notes": ["A Bader charge is not an oxidation state: in a salt it's usually smaller, and in an alloy it also counts how the atoms share the space.", "Our own script averages the atoms' charges, and gives any maximum of the density on a bond between two like atoms of a non-metal or metalloid to those atoms.", "Electrons between the atoms, as in an electride, count as an atom's unless the density has a maximum there.", "The values leave out spin–orbit coupling."], "values": {"mean_charges_e": {"Pd": -0.33, "Ag": 0.0, "Au": -0.61, "In": 0.64}, "mean_basin_volumes_Å3": {"Pd": 17.3, "Ag": 16.9, "Au": 21.7, "In": 17.1}}, "structure": {"cell": {"a": 9.284, "b": 4.164, "c": 6.475, "beta": 96.63}, "sites": [["Pd", "4i", 0.1382, 0, 0.423], ["Ag", "4i", 0.4264, 0, 0.2927], ["Au", "2a", 0, 0, 0], ["In", "4i", 0.2852, 0, 0.8165]], "relaxed_in": "r²SCAN", "starting_structure": "a calculated one from the Alexandria database"}, "ground_state": {"method": "r²SCAN", "program": "our DFT code", "energy_above_hull_meV_per_atom": 93, "magnetic_order": "none"}, "run_times": {"this_property": ["Our DFT code, r²SCAN single point with Bader charges (7 atoms, 768 k-points): 14 s on 16 vCPUs (AMD EPYC)."]}}